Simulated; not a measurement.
{"material": "amorphous Sb₂₅Te₇₅", "nominal_atomic_percent": {"Sb": 25.0, "Te": 75.0}, "how_its_cells_were_made": "A learned potential (a NEP) cooled 6 melts of about 100 atoms (starting temperature 1200 K) at 0.7 to 2.1 K/ps, under 0.3 GPa, and another, PET-MAD, annealed them. VASP, in r²SCAN+rVV10 without spin, then relaxed each glass's atoms and volume at 0 K. The melts were cooled under a load, which was chosen to bring six trial glasses near their measured densities. So fast a quench leaves more disorder than a real glass has, and the composition may really crystallise or unmix.", "cell": "Number 4 of 6. One cell's values scatter about the glass's.", "atoms_in_the_cell": {"Sb": 26, "Te": 77}, "structure": {"method": "A learned potential's quench, last relaxed in r²SCAN+rVV10 by our DFT code.", "cubic_cell_side_angstrom": 15.38, "positions_angstrom": {"Sb": [[7.97, 1.64, 4.88], [10.8, 9.63, 10.34], [3.79, 0.09, 11.6], [13.23, 8.36, 7.21], [11.42, 1.48, 9.28], [0.56, 3.42, 1.22], [11.32, 6.57, 2.68], [6.43, 10.57, 11.63], [3.18, 6.66, 10.67], [5.67, 4.0, 7.53], [4.77, 7.79, 1.71], [12.76, 2.59, 13.65], [2.92, 10.75, 4.09], [6.98, 12.54, 1.01], [0.11, 1.16, 9.96], [12.28, 5.45, 9.98], [3.7, 7.22, 5.91], [12.04, 2.88, 3.05], [14.59, 6.41, 13.64], [10.84, 10.48, 3.25], [7.48, 7.37, 9.47], [8.69, 2.13, 15.33], [4.8, 0.35, 7.53], [1.92, 9.91, 13.28], [10.09, 14.49, 2.51], [1.2, 14.31, 15.07]], "Te": [[14.95, 6.55, 8.79], [13.26, 10.43, 9.14], [7.46, 0.44, 2.23], [10.63, 7.3, 15.24], [7.34, 6.49, 1.2], [8.13, 0.09, 13.39], [5.49, 9.53, 3.83], [10.77, 7.21, 8.05], [7.82, 0.71, 9.17], [11.4, 1.08, 0.68], [6.06, 13.74, 5.81], [13.97, 11.34, 13.12], [12.98, 13.25, 2.58], [0.43, 1.6, 14.33], [9.97, 9.95, 0.07], [5.23, 2.47, 5.09], [2.67, 4.39, 12.4], [1.8, 8.97, 1.32], [0.63, 14.46, 8.06], [9.26, 8.19, 3.85], [1.14, 13.83, 11.86], [0.02, 5.66, 3.98], [3.76, 13.15, 2.81], [13.8, 2.72, 8.23], [5.2, 13.13, 13.73], [14.7, 1.69, 3.21], [8.45, 12.15, 3.55], [5.19, 3.65, 1.76], [6.53, 1.68, 11.45], [10.25, 4.08, 13.43], [4.51, 13.68, 9.54], [5.76, 9.56, 8.96], [9.72, 5.34, 5.83], [12.4, 0.41, 11.69], [13.38, 9.49, 0.12], [15.33, 11.04, 1.44], [6.71, 5.8, 13.96], [8.65, 3.23, 7.59], [8.27, 8.47, 12.07], [5.74, 3.14, 14.45], [7.63, 12.51, 8.01], [1.26, 14.4, 2.69], [2.7, 4.88, 7.25], [11.77, 14.1, 8.38], [13.36, 4.79, 0.49], [2.8, 2.18, 9.79], [2.42, 11.54, 11.0], [4.18, 8.33, 12.7], [13.53, 13.57, 14.68], [0.34, 7.96, 11.04], [3.51, 11.34, 15.14], [7.14, 9.93, 15.24], [11.33, 10.91, 6.11], [14.8, 11.35, 5.22], [9.67, 3.99, 10.71], [12.82, 5.15, 5.13], [8.87, 10.09, 7.05], [6.41, 6.46, 6.33], [11.3, 0.87, 4.98], [8.84, 3.94, 3.45], [4.07, 0.12, 15.22], [3.48, 5.89, 3.41], [0.92, 10.71, 7.44], [8.49, 12.58, 11.03], [2.22, 0.28, 6.19], [13.33, 8.48, 2.93], [3.43, 11.81, 6.68], [9.44, 13.35, 15.22], [1.9, 5.83, 14.62], [11.13, 11.85, 12.06], [11.88, 7.5, 11.96], [3.12, 1.72, 2.1], [13.5, 14.01, 5.25], [1.05, 3.4, 5.24], [9.5, 14.31, 6.83], [5.88, 5.37, 10.6], [14.39, 4.22, 11.84]]}}, "density": {"method": "The volume that VASP's r²SCAN+rVV10 gave after the learned potential's quench.", "known_error": "It was about 4% under the measured density in 32 chalcogenide glasses and films.", "g_per_cm3": 5.93}, "thermal_conductivity": {"method": "Calculated by the harmonic theory of Allen and Feldman, in r²SCAN+rVV10 without spin, by our plane-wave PAW DFT code. That relaxed the cell's atoms again at its volume, to 0.003 eV/Å, and found its force constants by perturbation theory, at 300 eV and Γ. They were interpolated to 4×4×4 wavevectors. The long-ranged forces of the Born charges are left out in this cell, where the filled and empty levels at that k-point, which may be a defect's, lie within 0.5 eV, and the levels there are smeared by 0.05 eV. A mode's diffusivity sums its couplings to the others by the heat flux, and we gave that sum's delta function a Gaussian's standard deviation of 0.24 meV, which is four spacings of the lower half of the modes. The modes have Bose–Einstein statistics, and the structure is frozen at every temperature. Anharmonicity, the long free paths of sound waves, any electrons' heat and a film's interfaces are left out.", "known_error": "It usually reads low, and it failed its check on changes. For about 35 chalcogenide glasses and films at room temperature, it gave a median of about 0.75 of the measured value, and 0.6 to 1.15 for eight in ten. Most bulk selenides read about 0.7, as did Ge₂Sb₂Te₅, the best-measured film, while one laboratory's films and two Te-rich glasses mostly read high. It followed the changes among bulk Ge–Ga–Se glasses, but among like tellurides it did worse than assuming none. Other temperatures are unchecked, and many such glasses soften or crystallise below 600 K.", "at_300_k_w_per_m_k": 0.156, "along_x_y_and_z_at_300_k_w_per_m_k": [0.161, 0.149, 0.157], "by_temperature_w_per_m_k": {"100 K": 0.147, "150 K": 0.152, "200 K": 0.154, "250 K": 0.155, "300 K": 0.156, "400 K": 0.157, "500 K": 0.157, "600 K": 0.157}}, "notes_on_the_results": {"remarks": ["3 of the 6 melts showed Bragg peaks at first, and ended amorphous only when cooled again, faster."]}, "run_times": ["r²SCAN+rVV10 relaxation, perturbation theory and Allen–Feldman sums in our DFT code (103 atoms): 3,669 s on 16 vCPUs (AMD EPYC)."]}